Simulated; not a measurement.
{"formula": "Ni15GaSb4", "space_group": "P4/mmm", "property": "Bader charges", "method": {"name": "r²SCAN, with Bader's analysis of the density", "program": "our DFT code", "known_error": "In our tests on over 100 crystals, our DFT code's and VASP's mean charges of an element differed by 0.01 e in the median, and by about 0.3 e at most, in perchlorates, where our DFT code's match a calculation with all the electrons."}, "notes": ["A Bader charge is not an oxidation state: in a salt it's usually smaller, and in an alloy it also counts how the atoms share the space.", "Our own script averages the atoms' charges, and gives any maximum of the density on a bond between two like atoms of a non-metal or metalloid to those atoms.", "Electrons between the atoms, as in an electride, count as an atom's unless the density has a maximum there.", "The values leave out spin–orbit coupling."], "structure": {"cell": {"a": 3.67, "c": 18.204}, "sites": [["Ni", "1a", 0, 0, 0], ["Ni", "2e", 0, 0.5, 0.5], ["Ni", "2g", 0, 0, 0.1966], ["Ni", "2g", 0, 0, 0.3981], ["Ni", "4i", 0, 0.5, 0.0935], ["Ni", "4i", 0, 0.5, 0.2965], ["Ga", "1c", 0.5, 0.5, 0], ["Sb", "2h", 0.5, 0.5, 0.1929], ["Sb", "2h", 0.5, 0.5, 0.3979]], "relaxed_in": "r²SCAN", "starting_structure": "a calculated one from the Alexandria database"}, "values": {"mean_charges_e": {"Ni": -0.12, "Ga": 0.43, "Sb": 0.33}, "mean_basin_volumes_Å3": {"Ni": 11.3, "Ga": 11.4, "Sb": 16.1}}, "ground_state": {"method": "r²SCAN", "program": "our DFT code", "energy_above_hull_meV_per_atom": 26, "magnetic_order": "none"}, "run_times": {"this_property": ["Our DFT code, r²SCAN single point with Bader charges (20 atoms, 900 k-points): 2.1 min on 16 vCPUs (Intel Xeon)."]}}